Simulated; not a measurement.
{"formula": "Ti4Nb2C3P3", "space_group": "C2/c", "property": "orbital make-up of the electronic states", "method": {"name": "r²SCAN, with Löwdin's projections of the states", "program": "our DFT code", "known_error": "In our tests on 61 crystals, our DFT code and VASP agreed within 0.05 eV on a centre and 1 point on a share nine times in ten, but another choice of orbitals often changes a share by 10 to 60% of itself, and typically moves a centre by 0.1 eV, or by 0.3 for an early metal's d and 0.7 for a metal's p."}, "notes": ["Our DFT code projects the states on free atoms' orbitals, made orthogonal by Löwdin's method, and our own script averages over energy, so counts and shares are approximate.", "A shell's centre is the mean energy of the middle 80% of its filled states, over all its element's atoms, and its marks are the means around their 10% and 90% points. Its count includes its share of the bonds, so a formally empty shell has one too.", "Energies are from the Fermi level, and states are counted down to −17 eV. A shell may have gaps between its marks, so its centre is a mean and needn't be a level. Weight in a distant band can pull a mark far out, and the centre too.", "Densities of states are of both spins, and are converged to about 5%, except beside narrow peaks and in dips. Those at the Fermi level are averaged over about 0.1 eV, so beside a steep edge they take in its tail.", "The rest of the states lies in shells that aren't named, such as most elements' outer s, or in no orbital, as between the atoms. Most metals' empty p shells aren't projected on, so their neighbours' counts and shares take in part of that weight."], "values": {"filled_shells": {"Ti 3d": {"electrons_per_atom": 2.8, "centre_eV": -2.73, "lower_mark_eV": null, "upper_mark_eV": -0.4}, "Nb 4d": {"electrons_per_atom": 4.1, "centre_eV": null, "lower_mark_eV": null, "upper_mark_eV": -0.6}, "C 2p": {"electrons_per_atom": 3.3, "centre_eV": -3.6, "lower_mark_eV": -5.3, "upper_mark_eV": -2.3}, "P 3p": {"electrons_per_atom": 3.7, "centre_eV": -3.49, "lower_mark_eV": -5.6, "upper_mark_eV": -1.1}}, "states_at_the_fermi_level_per_eV_per_atom": 0.31, "mean_states_per_eV_per_atom_in_ranges_from_the_fermi_level": {"−1.5 to 0 eV": 0.4, "−0.3 to 0 eV": 0.39, "0 to 0.3 eV": 0.23, "0 to 1.5 eV": 0.32}, "shares_at_the_fermi_level_percent": {"Ti 3d": 56, "Nb 4d": 25, "P 3p": 10, "C 2p": 5, "the rest": 4}, "states_at_the_fermi_level_per_eV_per_atom_of_its_element": {"Ti 3d": 0.52, "Nb 4d": 0.47, "C 2p": 0.066, "P 3p": 0.13}}, "structure": {"cell": {"a": 9.677, "b": 5.59, "c": 11.91, "beta": 105.72}, "sites": [["Ti", "8f", 0.1171, 0.0811, 0.1012], ["Ti", "8f", 0.2152, 0.0846, 0.3988], ["Nb", "8f", 0.0504, 0.4158, 0.898], ["C", "4c", 0.25, 0.25, 0], ["C", "8f", 0.085, 0.2454, 0.5], ["P", "4e", 0, 0.9255, 0.25], ["P", "8f", 0.1713, 0.4122, 0.2504]], "relaxed_in": "r²SCAN", "starting_structure": "a calculated one from the Open Quantum Materials Database"}, "ground_state": {"method": "r²SCAN", "program": "our DFT code", "energy_above_hull_meV_per_atom": 0, "magnetic_order": "none"}, "notes_on_the_results": {"notes": ["Part of Nb 4d lies far down, among the s bands, which pull its lower mark down to −8.9 eV, and can pull its centre too, which comes out at −3.47 eV, so neither is given as a value.", "Part of Ti 3d lies far down, among the s bands, which pull its lower mark down to −7.4 eV, so that isn't given as a value.", "Within 1.5 eV of the Fermi level the density of states, per eV and atom and averaged over about 0.1 eV, is highest (0.58) at −0.45 eV. It stays above half of that from −1.43 to +0.08 eV. Within 1.5 eV of the Fermi level it is lowest (0.18) at +0.30 eV."]}, "run_times": {"this_property": ["Our DFT code, r²SCAN single point with density of states (24 atoms, 192 k-points, 1,176-point k-mesh for the density of states): 3.2 min on 16 vCPUs (Intel Xeon)."]}}